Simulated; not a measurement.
{"property": "capture of carriers at a defect's level", "host": "β-Ga₂O₃", "formula": "Ga2O3", "space_group": "C2/m", "defect": "Co on a site of Ga", "symbol": "Co_Ga", "level": "(+1/0)", "lies_on": "site 2 of Ga's 2 kinds (6 O at a mean 2.00 Å in the crystal)", "series": ["Capture at the levels of Co_Ga in β-Ga₂O₃", "Capture at the (+1/0) level of Co_Ga in β-Ga₂O₃, alone and with a neighbouring defect", "Capture at the (+1/0) level of defects on a site of Ga in β-Ga₂O₃", "Capture at the (+1/0) level of Co on a cation's site, in several hosts"], "method": "Every value is calculated by DFT, and not measured, in our plane-wave PAW DFT code. Each is under its method's name: the screened hybrid HSE06; DD-r²SCAN, which is r²SCAN with a share of 1/ε∞ = 0.265 of unscreened exact exchange; the middle-range hybrid HISS; or plain r²SCAN, whose gap is too narrow. The cell has 170 sites, on r²SCAN's lattice, with one mean-value k-point and smooth cutoffs centred on 510 eV (HSE06 and HISS) and 540 eV (DD-r²SCAN and r²SCAN). Each charge's start came from a search of many sites, shapes and spins in r²SCAN and HSE06. HSE06 relaxed those starts. To find two states that a downhill path joins, one charge's structure is then given the other charge and relaxed. Each method relaxed both states at those spins, and followed each along the line through the minima, with closed shells kept unpolarised. Lower electronic states were searched for at both minima's structures, and not at the other points. The points take a looser SCF tolerance than the default, which moved a test's energy by under 0.2 meV. Where the carrier leaves its orbital on the defect, the difference of the two curves is extended as a straight line. Levels have Kumagai and Oba's correction (Phys. Rev. B 89, 195205), and count from that method's own band edges. The ions beyond the cell are added, as a second vibration that a point charge displaces, to the relaxation energies, Huang–Rhys factors, light, barriers and cross-sections. Cross-sections follow Alkauskas, Yan and Van de Walle (Phys. Rev. B 90, 075202), on each method's anharmonic curves. All take HSE06's electron–phonon coupling with the bands within 26 meV of the edge, uncorrected for the cell's charge, and a point charge's Sommerfeld factor at HSE06's harmonic mean mass. That analysis is by our own code. There is no spin–orbit coupling, dispersion term, vibrational entropy or narrowing of the gap by vibrations.", "lab_check": {"result": "This kind missed most of the marks that were set before it was compared with measurements. Only its levels passed. The figures are HSE06's, mostly for Si, Ge and GaN, and no gate oxide or silicon nitride was checked.", "levels": "Passed in HSE06 and DD-r²SCAN, and missed in the other two. 55 of 57 were found, and missed by 0.13 eV on average (10% of the gap), and by up to 0.67. DD-r²SCAN's missed by 0.13, HISS's by 0.18 and r²SCAN's by 0.28. Differences within a host missed by 0.14 eV, which is 90% of their mean size, though those over 0.2 eV had the right sign in 93% of pairs. The only three in oxides (Ga₂O₃ and ZnO) were all about 0.4 eV too shallow (34 to 71% of their depth). HSE06's gaps of GaN and AlN are 8% too narrow, and the other hybrids' 5 to 16% too wide. Oxides' gaps may be further off.", "relaxation_energies": "Missed. 20 were too large by 0.17 eV on average (53% of the measured mean), as an offset and not a factor, and the other hybrids' were larger still. In GaN about 0.07 eV of that comes from how the measured ones are defined. Changes within a host were good to 28%, and those over 0.1 eV had the right sign in 96% of pairs. Ten phonon energies were 37% too low, largely as they leave out the ions beyond the cell.", "light": "Missed. All 16 energies were too low, by 0.45 eV on average (17%; DD-r²SCAN's missed by 12% and HISS's by 11%) and by up to 1.3 in ZnO, though changes over 0.2 eV within a host all had the right sign. Ten widths in GaN were within 11% on average, but their order was unreliable.", "cross_sections": "Missed badly. 30 of 44 got a value. The 16 that release under three times their relaxation energy were off by a median factor of 10, and by up to 10⁵. The other 14 were off by a median factor of about 6,000, and by up to 10¹⁰ or more, nearly all too low, as were all 7 at attractive centres.", "barriers": "Missed. The cross-sections' own had a value for only 11, which missed by 0.02 eV on average, or as much as their size. Of the 16 classical barriers on the curves, 8 were under 0.1 eV, and the rest were 0.12 to 2.3 eV. So a high barrier or a small cross-section here doesn't show that the real capture is slow."}, "known_error": "A random sample, of 69 levels of 25 defects, was repeated in HSE06 in a cell about twice as large, at one k-point. In gaps over 2 eV the levels moved by 0.3% of the gap on average, the relaxation energies by 1.5% of their mean and the barriers by 5% of theirs. In narrower gaps those were 1.3%, 7% and 27%, the last mostly in a few cases. Cross-sections typically moved under twofold, but at worst by over 10⁵ (in Ge). By the later, fuller set of those repeats, about one in nine distances between the minima, and one in seven Huang–Rhys factors, moved by 10% or more. Searching 26 crossings in all coordinates changed their barriers by about 20% of their mean, and lowered 5 by over 0.1 eV. In a small cell, VASP's HSE06 repeated 172 sums of the two relaxation energies to 0.3% of their mean in the wider gaps, and to 0.5% in the narrower. In one more it ended in another electronic state, and was 55% higher. A barrier that rests on an extended curve is rough. Searching 47 defects again, with three times the random moves, found a state that was over 0.1 eV lower at 5 of their 154 stable charges (3%), all in oxides.", "definitions": "Q is the mass-weighted distance along the straight line from the higher charge's minimum (x = 0) to the lower's (x = 1). A charge's relaxation energy is its energy at the other's structure above its own minimum. Its phonon energy is from the cell's curvature along Q about that minimum, and its Huang–Rhys factor counts the phonons in its relaxation. A barrier on the curves is the least classical energy at which the two states meet, with the carrier at its band's edge. Tunnelling or a crossing off the line can make a real activation energy far lower, and a repulsive centre's field adds to it. Marcus's is (released − λ)²/4λ, for the mean relaxation energy λ, where the two are within twofold. A capture is inverted if it releases more than the final charge's relaxation energy. Light's energies are vertical ones, between the level and that band's edge. They're given where they lie in the gap and both charges keep the carrier on the defect, and don't show that it glows. A width is at half height, for a Gaussian. It takes one vibration along the line for all those in the cell, and so is narrower than they would give wherever soft and stiff ones both take part. A cross-section is for direct capture by many phonons alone, into one final structure, and is the coefficient over √(3kT/m), with the density-of-states mass. It leaves out capture through excited or hydrogen-like states, other vibrations, Auger capture and light, so a real one can be far larger. The carrier is taken to be in its band, though many oxides trap holes by themselves. A host's atom between the sites, with an empty site beside it, has sometimes just swung aside by about 1 Å, with its bonds whole. A small v is a vacancy.", "notes_with_values_in_HSE06_unless_they_name_another_method": ["In this host HSE06 traps a hole with no defect, about 0.24 eV from its band's edge. So a defect binds one only by as much as its level is deeper than that.", "Some of these results are doubtful; see the notes after them."], "band_gap_eV": {"HSE06": 4.21, "DD-r²SCAN": 5.54, "HISS": 5.39, "r²SCAN": 3.02}, "level_above_valence_band_eV": {"HSE06": 0.95, "DD-r²SCAN": 1.4, "HISS": 1.14, "r²SCAN": 0.64}, "distance_between_the_minima_u½Å": {"HSE06": 1.09, "DD-r²SCAN": 1.11, "HISS": 1.13, "r²SCAN": 1.04}, "longest_move_of_an_atom_Å": {"HSE06": 0.06, "DD-r²SCAN": 0.06, "HISS": 0.06, "r²SCAN": 0.05}, "part_of_each_relaxation_energy_from_ions_beyond_the_cell_eV": 0.3, "states": [{"charge": 1, "net_spin_μB": 1, "structure_in_HSE06": "One Co lies on a 6-fold site of Ga, with 6 O at 1.84 to 1.95 Å.", "relaxation_energy_eV": {"HSE06": 0.68, "DD-r²SCAN": 0.69, "HISS": 0.74, "r²SCAN": 0.61}, "phonon_energy_meV": {"HSE06": 52, "DD-r²SCAN": 52, "HISS": 54, "r²SCAN": 50}, "Huang_Rhys_factor": {"HSE06": 11.0, "DD-r²SCAN": 11.0, "HISS": 12.0, "r²SCAN": 10.0}}, {"charge": 0, "net_spin_μB": 0, "structure_in_HSE06": "One Co lies on a 6-fold site of Ga, with 6 O at 1.91 to 1.97 Å.", "relaxation_energy_eV": {"HSE06": 0.71, "DD-r²SCAN": 0.73, "HISS": 0.77, "r²SCAN": 0.64}, "phonon_energy_meV": {"HSE06": 54, "DD-r²SCAN": 54, "HISS": 56, "r²SCAN": 51}, "Huang_Rhys_factor": {"HSE06": 11.0, "DD-r²SCAN": 12.0, "HISS": 12.0, "r²SCAN": 10.0}}], "electron_capture": {"reaction": "Co_Ga(+1) + e⁻ → Co_Ga(0)", "centre": "attractive", "energy_released_eV": {"HSE06": 3.26, "DD-r²SCAN": 4.14, "HISS": 4.25, "r²SCAN": 2.38}, "barrier_on_the_curves_eV": {"DD-r²SCAN": "over 2.5", "HISS": "over 2.5"}, "Marcus's_barrier_eV": {"HSE06": 2.35, "DD-r²SCAN": "over 2.5", "HISS": "over 2.5", "r²SCAN": 1.22}, "emitted_light_eV": {"HSE06": 2.55, "DD-r²SCAN": 3.41, "HISS": 3.48, "r²SCAN": 1.74}, "its_width_at_0_K_eV": {"HSE06": 0.51, "DD-r²SCAN": 0.51, "HISS": 0.53, "r²SCAN": 0.48}, "absorbed_light_that_frees_the_carrier_eV": {"HSE06": 3.94, "DD-r²SCAN": 4.83, "HISS": 4.99, "r²SCAN": 2.99}, "doubts_on_the_cross_section": "In HSE06 the capture releases over three times its relaxation energy, where one vibration gives far too little, and other routes usually take over. The coupling along the line is very weak, as it is where symmetry forbids it, so other vibrations, or a band just past the edge, may carry the capture. An attractive centre often captures much faster through its hydrogen-like states.", "direct_multiphonon_cross_section_at_300_K_cm²": {"HSE06": "under 1e-24", "DD-r²SCAN": "under 1e-24", "HISS": "under 1e-24", "r²SCAN": "under 1e-24"}, "in_HSE06": {"coupling_eV_per_u½Å": 0.0027, "coupling_taken_at": "Co_Ga(+1)", "Sommerfeld_factor_at_300_K": 7.7}}, "hole_capture": {"reaction": "Co_Ga(0) + h⁺ → Co_Ga(+1)", "centre": "neutral", "energy_released_eV": {"HSE06": 0.95, "DD-r²SCAN": 1.4, "HISS": 1.14, "r²SCAN": 0.64}, "barrier_rests_on_an_extended_curve_in": "r²SCAN", "barrier_on_the_curves_eV": {"HSE06": 0.03, "HISS": 0.06, "r²SCAN": 0.0}, "Marcus's_barrier_eV": {"HSE06": 0.02, "DD-r²SCAN": 0.17, "HISS": 0.05, "r²SCAN": 0.0}, "emitted_light_eV": {"HSE06": 0.27, "DD-r²SCAN": 0.71, "HISS": 0.4}, "its_width_at_0_K_eV": {"DD-r²SCAN": 0.49}, "absorbed_light_that_frees_the_carrier_eV": {"HSE06": 1.66, "DD-r²SCAN": 2.13, "HISS": 1.91, "r²SCAN": 1.28}, "direct_multiphonon_cross_section_at_300_K_cm²": {"HSE06": 1.4e-16, "DD-r²SCAN": 6e-18, "HISS": 7.9e-17, "r²SCAN": 2.3e-16}, "its_range_among_the_hybrids_in_decades": 1.4, "in_HSE06": {"coupling_eV_per_u½Å": 0.0061, "coupling_taken_at": "Co_Ga(+1)", "Sommerfeld_factor_at_300_K": 1.0, "coefficient_at_300_K_cm³_per_s": 8.6e-10, "cross_section_cm²": {"150 K": 1.9e-16, "450 K": 1.2e-16}, "its_activation_energy_near_300_K_eV": -0.01}}, "agreement_between_methods": {"the_level_lies": {"in the gap's lower half": "HSE06, DD-r²SCAN, HISS and r²SCAN"}, "the_lower_barrier_on_the_curves_is": {"the hole's": "HSE06, DD-r²SCAN, HISS and r²SCAN"}, "the_electron's_capture_is": {"inverted": "HSE06, DD-r²SCAN, HISS and r²SCAN"}, "the_hole's_capture_is": {"inverted": "HSE06, DD-r²SCAN, HISS and r²SCAN"}, "range_of_λ_among_the_hybrids_as_percent_of_its_mean": 8}, "atoms_in_HSE06": {"orbital_that_takes_the_carrier": "By Löwdin's projections at x = 0.5 and one k-point, which can make like atoms differ, it has 82% on Co1 (mostly d) and 7% on O1 (mostly p), and 0% on the half of the atoms that is furthest from the defect.", "bonds_and_near_distances_that_change_most_Å_from_+1_to_0": ["O1–Co1 1.836 → 1.913", "Ga1–O2 1.993 → 1.939", "O3–Ga2 1.992 → 1.939", "O2–Co1 1.869 → 1.919", "O3–Co1 1.871 → 1.920", "Ga3–O1 1.884 → 1.835"], "columns": "atom | place at x = 0, in Å from the defect's middle | move to x = 1, in Å | moments at x = 0 and 1, in μB | Bader charges likewise", "nearest_atoms": ["Co1 | 0.00 0.00 0.00 | 0.02 0.00 0.02 | 1.04 0.00 | 1.77 1.59", "O1 | -1.80 0.00 -0.36 | -0.04 0.00 -0.03 | 0.06 0.00 | -1.18 -1.27", "O2 | 0.32 1.42 -1.17 | 0.03 0.04 -0.01 | -0.02 0.00 | -1.18 -1.25", "O3 | 0.32 -1.42 -1.17 | 0.02 -0.04 -0.01 | -0.02 0.00 | -1.18 -1.25", "O4 | 1.81 0.00 0.56 | 0.05 0.00 0.04 | -0.03 0.00 | -1.21 -1.26", "O5 | -0.16 -1.45 1.29 | 0.01 -0.03 0.03 | -0.03 0.00 | -1.23 -1.28", "O6 | -0.16 1.45 1.29 | 0.01 0.02 0.02 | -0.03 0.00 | -1.23 -1.28", "Ga1 | 0.02 3.05 -0.06 | 0.00 -0.03 -0.02 | 0.00 0.00 | 2.05 2.04", "Ga2 | 0.02 -3.05 -0.06 | 0.00 0.03 -0.01 | 0.00 0.00 | 2.05 2.04", "Ga3 | -2.86 1.53 -0.67 | 0.01 -0.02 -0.01 | 0.00 0.00 | 1.98 1.97"]}, "curves_in_HSE06": {"columns": "x | Q in u½Å | the cell's energy in eV above its own minimum, of Co_Ga(+1) | of Co_Ga(0). Brackets mark a point that the curve leaves out, as one charge's electrons are changing their state there or before it, and a dash one that wasn't obtained.", "points": ["-2.52 | -2.75 | 2.607 | 5.212", "-1.86 | -2.03 | 1.405 | 3.426", "-1.23 | -1.34 | 0.604 | 2.067", "-0.60 | -0.65 | 0.142 | 1.061", "0.00 | 0.00 | 0.000 | 0.415", "0.25 | 0.27 | 0.024 | 0.233", "0.50 | 0.55 | 0.097 | 0.104", "0.75 | 0.82 | 0.219 | 0.026", "1.00 | 1.09 | 0.387 | 0.000", "1.58 | 1.73 | 0.957 | 0.140", "2.20 | 2.41 | 1.829 | 0.600", "2.84 | 3.10 | 2.614 | 1.401", "3.50 | 3.82 | 3.655 | 2.601"]}, "host_crystal": {"primitive_cell_Å": ["0.0000 3.0398 0.0000", "-1.3888 0.0000 5.6410", "6.1283 -1.5199 0.0022"], "supercell_matrix": [[-2, -2, -1], [-4, 1, 0], [1, -1, -2]], "nearest_image_Å": 12.6, "means_over_directions_in_r²SCAN": {"optical_permittivity": 3.78, "static_permittivity": 11.0, "mean_longitudinal_optical_phonon_meV": 80}, "masses_of_one_band_and_valley_in_HSE06": {"electron": {"density_of_states": 0.27, "harmonic_mean": 0.27}, "hole": {"density_of_states": 3.7, "harmonic_mean": 3.6}}}, "notes_on_the_results": {"notes_with_values_in_HSE06_unless_they_name_another_method": ["In the search for starts Co_Ga(0) had another spin within 0.1 eV, so its spin is undecided.", "At its own structure Co_Ga(0) has a lower electronic state than the one whose values are given: by 0.15 eV in DD-r²SCAN (net spin 0 μB) and 0.04 eV in r²SCAN (net spin 0 μB).", "At the other charge's structure Co_Ga(0) has a lower electronic state than the one whose values are given: by 0.09 eV in DD-r²SCAN (net spin 0 μB)."]}, "run_times": ["HSE06 relaxation and search for lower electronic states in our DFT code, 3 runs (170 atoms): 46 to 121 s each on one H100.", "HSE06 in our DFT code: both charges' relaxations, the points of both curves, and the searches for lower electronic states (170 atoms): 326 s on one H100.", "HSE06 relaxation of the perfect supercell, and band edges in the primitive cell, in our DFT code (170 atoms): 19 s on one H200.", "HSE06 electron–phonon couplings with the band edges in our DFT code (170 atoms): 151 s on one H100.", "DD-r²SCAN in our DFT code: both charges' relaxations, the points of both curves, and the searches for lower electronic states (170 atoms): 1,070 s on one H100.", "DD-r²SCAN relaxation of the perfect supercell, and band edges in the primitive cell, in our DFT code (170 atoms): 17 s on one H200.", "HISS in our DFT code: both charges' relaxations, the points of both curves, and the searches for lower electronic states (170 atoms): 416 s on one H100.", "HISS relaxation of the perfect supercell, and band edges in the primitive cell, in our DFT code (170 atoms): 51 s on one H200.", "r²SCAN in our DFT code: both charges' relaxations, the points of both curves, and the searches for lower electronic states (170 atoms): 4,725 s on 32 vCPUs (AMD EPYC 9755).", "r²SCAN relaxation of the perfect supercell, and band edges in the primitive cell, in our DFT code (170 atoms): 20 s on 32 vCPUs (AMD EPYC)."]}